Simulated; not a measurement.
{"formula": "BiMnIn2S6", "space_group": "P2_1/m", "property": "dielectric response", "method": {"name": "r²SCAN+rVV10 finite displacements for the vibrations and the Born charges, by forces and Berry phases, and PBEsol+U (U = 3.9 eV on Mn) perturbation theory for the electronic permittivity, at 0 K, in its magnetic order and averaged over that order's domains", "program": "dft", "known_error": "In our tests on magnetic insulators, nearly all with a U, PBEsol's electronic permittivity on its own structures was typically 17% above the measured one (17 crystals, whose mean errors ran from 5 to 40%), and in CrN, where it stood in as it does here, both permittivities were about 35% above those of one measured film, but no tested crystal was made of layers or chains."}, "notes": ["The indices and the reflectance, at normal incidence, hold well below the gap and above the vibrations, and the polarisability is by Clausius and Mossotti's relation. A single permittivity is a mean over directions, and the single index and the reflectance follow from the mean electronic permittivity. The principal indices are listed lowest first, and the birefringence is their spread.", "Tensors have x along a and y in the plane of a and b, and a Born tensor is that of the atom at its site's listed position, with a row for each direction of the field. An element's sites are numbered in the structure's order.", "The listed frequencies are harmonic, at Γ and transverse, with each degenerate set given once. Stability away from Γ wasn't calculated.", "The values leave out spin–orbit coupling.", "The remaining notes are on the crystal's structure and ground state.", "Without a U, the gap in r²SCAN+rVV10 of a compound with moments on an open d shell can be several times too narrow.", "r²SCAN+rVV10 can choose the wrong magnetic order, or give one to a crystal that really has none."], "caution": "Some of these results are doubtful; see the notes after them.", "values": {"static_permittivity": 24.4, "electronic_permittivity": 10.5, "ionic_permittivity": 13.9, "refractive_index": 3.24, "principal_refractive_indices": [2.991, 3.312, 3.413], "birefringence": 0.422, "reflectance_below_the_gap": 0.28, "electronic_polarisability_Å3_per_formula_unit": 44.1, "static_permittivity_tensor": [[19.3, 0, 0.2], [0, 34.7, 0], [0.2, 0, 19.2]], "electronic_permittivity_tensor": [[8.95, 0, 0.13], [0, 11.6, 0], [0.13, 0, 11.0]], "born_charges_e": [{"site": "Bi", "mean": 4.3, "tensor": [[4.41, 0, 0.43], [0, 5.74, 0], [0.05, 0, 2.74]]}, {"site": "Mn", "mean": 2.6, "tensor": [[1.09, 0, 0.24], [0, 3.68, 0], [-0.6, 0, 3.02]]}, {"site": "In1", "mean": 3.84, "tensor": [[3.51, 0, 0.99], [0, 4.07, 0], [2.03, 0, 3.95]]}, {"site": "In2", "mean": 3.74, "tensor": [[2.92, 0, -1.27], [0, 4.06, 0], [-1.27, 0, 4.24]]}, {"site": "S1", "mean": -2.25, "tensor": [[-1.44, 0, -0.55], [0, -3.73, 0], [-0.76, 0, -1.57]]}, {"site": "S2", "mean": -2.17, "tensor": [[-1.0, 0, 0.5], [0, -4.54, 0], [0.7, 0, -0.97]]}, {"site": "S3", "mean": -2.11, "tensor": [[-2.24, 0, 0.38], [0, -1.42, 0], [-0.05, 0, -2.66]]}, {"site": "S4", "mean": -2.97, "tensor": [[-3.49, 0, 0.19], [0, -3.09, 0], [0.34, 0, -2.32]]}, {"site": "S5", "mean": -2.12, "tensor": [[-1.06, 0, -0.52], [0, -1.56, 0], [-0.14, 0, -3.75]]}, {"site": "S6", "mean": -2.86, "tensor": [[-2.68, 0, -0.39], [0, -3.22, 0], [-0.3, 0, -2.68]]}], "infrared_active_frequencies_cm-1": [38, 42, 62, 64, 72, 89, 94, 108, 120, 127, 173, 182, 202, 209, 218, 220, 224, 228, 249, 261, 267, 274, 291, 301, 312, 326, 393], "permittivity_that_each_adds": [1.95, 0.54, 0.01, 0.24, 0.73, 0.11, 0.45, 0.33, 0.19, 4.05, 1.15, 0.5, 0.22, 0.07, 0.27, 0.85, 0.11, 0.93, 0.0, 0.21, 0.01, 0.0, 0.04, 0.04, 0.69, 0.01, 0.18], "other_optical_frequencies_cm-1": [35, 37, 43, 55, 56, 66, 70, 86, 94, 108, 115, 146, 185, 188, 196, 199, 209, 216, 233, 238, 256, 260, 268, 272, 278, 293, 301, 312, 331, 381], "highest_polar_longitudinal_frequency_cm-1": 405}, "structure": {"cell": {"a": 11.212, "b": 3.866, "c": 12.37, "beta": 115.11}, "sites": [["Bi", "2e", 0.0992, 0.25, 0.3932], ["Mn", "2e", 0.608, 0.25, 0.8933], ["In", "2e", 0.2274, 0.25, 0.7696], ["In", "2e", 0.4603, 0.25, 0.3618], ["S", "2e", -0.0011, 0.25, 0.7709], ["S", "2e", 0.2973, 0.25, 0.1325], ["S", "2e", 0.4299, 0.25, 0.7087], ["S", "2e", 0.6534, 0.25, 0.5748], ["S", "2e", 0.6568, 0.25, 0.0903], ["S", "2e", 0.8666, 0.25, 0.4]], "relaxed_in": "r²SCAN+rVV10", "starting_structure": "a calculated one from the Open Quantum Materials Database"}, "ground_state": {"method": "r²SCAN+rVV10", "program": "dft", "energy_above_hull_meV_per_atom": 84, "magnetic_order": "antiferromagnetic"}, "notes_on_the_results": {"notes": ["Perturbation theory here doesn't take r²SCAN with spin, so the electronic permittivity is PBEsol+U's, on the same structure. HSE06 gave no electronic permittivity. One of its runs stopped before its end. So PBEsol stood in for HSE06, with a U of 3.9 eV on Mn. In our tests PBEsol+U's value was 8 to 34% above HSE06's in seven magnets, and 81% in one with a narrow gap, so it doesn't compare well with another crystal's in HSE06.", "Light that passes straight through the layers has indices of 3.229 and 3.413, which differ by 0.184.", "For a field straight across the layers the static permittivity is 19.4. Of the 13.9 that the ions add to the mean permittivity, 4.05 comes from the vibration at 127 cm⁻¹ (kinetic energy 89% S), 1.95 from that at 38 cm⁻¹ (40% Bi, 30% In and 21% S) and 1.15 from that at 173 cm⁻¹ (57% S and 36% In). The polar vibrations' mean frequency, weighted by what each adds and taken over inverse squares, is 77 cm⁻¹.", "The lowest optical vibration's kinetic energy is 93% Bi, and the highest one's 65% S and 34% Mn.", "With so narrow a gap the electronic permittivity can be far off.", "Whether it has a gap depends on its magnetic state, since it is a metal in at least one other that was tried.", "The structure's symmetry forbids piezoelectricity.", "For comparison, the crystal was relaxed again and calculated wholly in PBEsol, with a U of 3.9 eV on Mn, without dispersion forces. Its volume there is 0.6% larger, and its space group is P-1. Its gap on the k-mesh is then 0.38 eV. That gives a mean electronic permittivity of 10.79 and a static one of 24.8, with the lowest vibration at 33 cm⁻¹. That relaxation, and any run in PBEsol with phonons or Berry phases, count in this record's times, but not in its values.", "The remaining notes are on the crystal's structure and ground state.", "The crystal's relaxation moved far from the starting structure.", "The ground state's band edges weren't searched for again with spin–orbit coupling, so its gap with that may be too wide."]}, "run_times": {"this_property": ["r²SCAN+rVV10 finite-difference Γ-point phonons with their ground state (40 atoms, 45 k-points, spin-polarised): 2.9 h on 16 vCPUs (Intel Xeon).", "r²SCAN+rVV10 single point with Berry-phase polarisation, 61 runs (40 atoms, 60 k-points, spin-polarised): 95 s to 5.7 min each on 16 vCPUs (Intel Xeon), summing to 3.4 h.", "HSE06 single point (40 atoms, 12 k-points, spin-polarised): 4.5 min on 16 vCPUs (Intel Xeon).", "HSE06 DFPT permittivity and Born charges with their ground state, unfinished (40 atoms, 12 k-points, spin-polarised): 15 h on 32 vCPUs (Intel Xeon).", "PBEsol+U single point, 4 runs (40 atoms, spin-polarised): from 26 s (12 k-points) to 1.8 min (64 k-points) on 16 vCPUs (Intel Xeon), summing to 3.6 min.", "PBEsol+U search for the lowest filling of the orbitals (40 atoms, 4 k-points, spin-polarised, light settings): 97 s on 4 vCPUs (Intel Xeon).", "PBEsol+U single point with band energies, 6 runs (40 atoms, 45 k-points, spin-polarised): from 67 s (bands at 15 k-points) to 2.9 min (bands at 118 k-points) on 16 vCPUs, summing to 13 min.", "PBEsol+U DFPT permittivity and Born charges with their ground state (40 atoms, 45 k-points, further k-points of its own for the field's response, spin-polarised): 17 min on 16 vCPUs (AMD EPYC).", "PBEsol+U relaxation, 2 runs (40 atoms, spin-polarised): 37 s (45 k-points, 2 steps) and 2.1 min (24 k-points, 14 steps) on 16 vCPUs.", "PBEsol+U DFPT Γ-point phonons, permittivity and Born charges with their ground state (40 atoms, 45 k-points, further k-points of its own for the field's response, spin-polarised): 56 min on 16 vCPUs (Intel Xeon).", "Together these used 617 vCPU-hours."]}}